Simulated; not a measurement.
{"formula": "FeGe", "space_group": "I4/mmm", "property": "magnetic ground state among collinear orders", "method": {"name": "r²SCAN", "program": "dft", "known_error": "On metals of V to Ni other than oxides and halides in our tests, it told rightly whether a magnet has a net moment or is an antiferromagnet in 82 of 96, made strong magnets' net moments 14% too large on average, and gave moments to 13 of 22 that have no magnetic order. Its competing phases and elements may have used any of our builds. Put on one zero, their energies agreed within 0.13 meV per atom in nine of ten, but about one magnetic run in fifty ended in another state."}, "notes": ["The moments are spins alone, and a site's is that within a sphere whose radius is about 0.4 of its atom's shortest bond.", "Moments that are too large can reverse the polarisation's sign, as they do in iron.", "r²SCAN puts the magnetic metals Cr, Fe and Co too low in energy beside many of their compounds, so one that has been made can seem unstable, most of all where that element is among its competing phases.", "In our tests r²SCAN made most magnetic metals' net moments too large, a few by over half. A weak moment can be several times too large, and even a large one may not be real."], "caution": "Some of these results are doubtful; see the notes after them.", "values": {"magnetic_order": "ferromagnetic", "kind_of_order_is_decided_in_this_method": false, "net_moment_μB_per_formula_unit": 2.4, "magnetisation_T": 0.96, "site_moments_μB": {"Fe": 2.55, "Ge": -0.06}, "spin_polarisation_at_fermi_level_percent": -34, "list_of_orders": [{"order": "parallel spins", "energy_meV_per_magnetic_atom": 0}, {"order": "spins opposed in none of the Fe–Fe pairs at 2.51 Å, none at 2.99 Å and all at 5.14 Å", "energy_meV_per_magnetic_atom": 4.7}, {"order": "spins opposed in 1/4 of the Fe–Fe pairs at 2.51 Å, half at 2.99 Å and none at 5.14 Å", "energy_meV_per_magnetic_atom": 108}, {"order": "spins opposed in half of the Fe–Fe pairs at 2.51 Å, all at 2.99 Å and all at 5.14 Å", "energy_meV_per_magnetic_atom": 204}, {"order": "spins opposed in all of the Fe–Fe pairs at 2.51 Å, none at 2.99 Å and all at 5.14 Å", "energy_meV_per_magnetic_atom": 516}]}, "measured": ["Measured on FeGe (P213): net moment 0.5 μB/atom (on a bulk sample).", "Measured on FeGe (hexagonal, P6/mmm): ordered moment 1.67 μB (for Fe, 4.2 K).", "Measured on FeGe (P6/mmm): ordered moment 1.6 μB (single crystal, for Fe, 4.2 K, single-crystal neutron diffraction).", "Measured on FeGe (B20, P213): saturation moment per atom 0.5 μB (bulk, field-saturated helimagnet).", "Measured on FeGe (cubic B20, P213): saturation moment per atom 0.5 μB."], "structure": {"cell": {"a": 2.994, "c": 12.989}, "sites": [["Fe", "4e", 0, 0, 0.1976], ["Ge", "4e", 0, 0, 0.4037]], "relaxed_in": "r²SCAN", "starting_structure": "a calculated one from the Alexandria database"}, "ground_state": {"method": "r²SCAN", "program": "dft", "energy_above_hull_meV_per_atom": 102}, "notes_on_the_results": {"notes": ["By their coarse meshes of k-points, the list's energies can be several meV off.", "The polarisation is averaged over about 0.1 eV, and is negative since it favours the minority spin.", "Another structure of this formula, one from the Materials Project in space group P6/mmm, lies 43 meV per atom below the crystal.", "The magnetic order is undecided, since the lowest states are too close to rank with confidence. One of them has opposed spins and no net moment, and the values are for another.", "This is the lowest state found from ten collinear starts. The list's distances and energies, per Fe, are from rougher runs with fewer k-points, on the structure relaxed from parallel spins. With the two compared states relaxed and with the full k-points, the best other state lies 1.9 meV per Fe higher. The list leaves out further states, from +209 up."]}}